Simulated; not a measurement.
{"material": "amorphous Hf₀.₇Be₀.₃O₁.₇ on 4H-SiC", "family": "amorphous insulators on GaN and silicon carbide", "design": {"channel": "4H-SiC", "host": "Hf", "guest": "Be", "share": 0.3, "nitrogen": 0}, "what": "one periodic stack of amorphous Hf₀.₇Be₀.₃O₁.₇ and 4H-SiC(0001), with two interfaces", "formula": "Be11Hf26C120H24O75Si120", "method": "Quenched from the melt with the learned potential PET-MAD, and partly relaxed in r²SCAN with the channel's inner planes held. The barriers use this stack's line-up, HSE06 edges for the channel, and dielectric-dependent PBE0 edges for the vibrating glass. The channel is two mirrored halves, whose backs are capped with hydrogen and face each other across a gap.", "check_against_measurements": {"summary": "Barriers for holes were compared with 18 photoemission values from three groups, mostly of simple oxides on GaN. A change of insulator within one group's values was 0.63 eV off, against 1.03 eV for predicting no change, but among the metal oxides alone it was hardly better than predicting no change. Barriers for electrons failed the same check (1.6 eV off, no better than no change), and oxynitrides, the interface's own dipole and the other properties are unchecked.", "properties": {"barrier for holes": {"bar": "missed, with an error in a change of 0.63 eV, where 0.5 was allowed and predicting no change gives 1.03", "least_change_taken_as_resolved": "0.65 eV"}}, "failed": {"barrier for electrons": "an error in a change of 1.63 eV, against a bar of 0.50 and 1.60 for predicting no change"}}, "known_limit": "Against 12 measured cases on GaN and SiC, ten of this method's conduction edges were within about 0.8 eV, as often high as low. MgO's was about 3 eV too low, and that of an oxide of Al and Ti 1.5 eV too high. So a change in the barrier for electrons between insulators was no better than predicting none.", "caveats": ["By our own rule, a cell is partly crystallised if its cations' strongest Bragg peak is over half a perfect crystal's. Glassy ones have 0.15 to 0.4 of it, and some lie between.", "The hybrid's gaps of these glasses can miss those of real films by about 2 eV either way. Silica's is 9.9 eV against a measured 8.9 (Afanas'ev and Stesmans, 2000), and MgO's barriers on GaN are 2.3 eV for holes and 0.1 for electrons, against a measured 1.2 and 2.8 (Supardan and colleagues, 2019)."], "against_photoemission": "This very pair wasn't compared. In the check's HfO₂ on 4H-SiC, the insulator's conduction edge over the channel's valence edge is 0.23 eV above one group's measured value, and the barrier for holes is 0.57 eV above one group's measured value. This design may miss by another amount.", "quench_ps": 13.8, "partly_crystallised": false, "strongest_bragg_peak_of_the_cations": 0.242, "barriers_ev": {"electrons": 1.129, "holes": 2.174}, "r2scan_gap_at_one_k_point_ev": 3.074, "largest_force_left_ev_angstrom": 0.544, "structure_from_learned_potential": {"lattice_angstrom": [[9.228, 5.328, 0.0], [-9.228, 5.328, 0.0], [0.0, 0.0, 43.664]], "sites_fractional": [["Si", 0.9982, 0.5048, 0.6274], ["Si", 0.1651, 0.8332, 0.6299], ["Si", 0.9965, 0.0051, 0.6276], ["Si", 0.1706, 0.3408, 0.6274], ["Si", 0.3279, 0.6684, 0.628], ["Si", 0.333, 0.1703, 0.6278], ["Si", 0.503, 0.5059, 0.6259], ["Si", 0.666, 0.8365, 0.6273], ["Si", 0.4983, 0.0046, 0.6286], ["Si", 0.664, 0.3341, 0.6274], ["Si", 0.8305, 0.6691, 0.6286], ["Si", 0.8307, 0.1714, 0.6282], ["C", 0.1644, 0.6691, 0.6131], ["C", 0.3306, 0.0014, 0.6142], ["C", 0.1662, 0.1703, 0.6138], ["C", 0.3344, 0.5057, 0.6128], ["C", 0.4968, 0.8356, 0.6147], ["C", 0.4987, 0.3358, 0.613], ["C", 0.6683, 0.672, 0.6125], ["C", 0.8314, 0.0049, 0.6132], ["C", 0.6653, 0.1682, 0.613], ["C", 0.8308, 0.5023, 0.6136], ["C", 0.9994, 0.8369, 0.6151], ["C", 0.9998, 0.3366, 0.6142], ["Si", 0.1664, 0.6673, 0.57], ["Si", 0.3326, 0.9999, 0.5706], ["Si", 0.1667, 0.1672, 0.5701], ["Si", 0.3333, 0.5011, 0.5698], ["Si", 0.4992, 0.8337, 0.5705], ["Si", 0.4997, 0.3334, 0.5699], ["Si", 0.6673, 0.6677, 0.5697], ["Si", 0.833, 0.001, 0.57], ["Si", 0.6664, 0.1666, 0.57], ["Si", 0.8327, 0.5004, 0.5702], ["Si", 0.0001, 0.8339, 0.5708], ["Si", 0.9998, 0.3337, 0.5703], ["C", 0.1667, 0.5, 0.5557], ["C", 0.3333, 0.8333, 0.5557], ["C", 0.1667, 1.0, 0.5557], ["C", 0.3333, 0.3333, 0.5557], ["C", 0.5, 0.6667, 0.5557], ["C", 0.5, 0.1667, 0.5557], ["C", 0.6667, 0.5, 0.5557], ["C", 0.8333, 0.8333, 0.5557], ["C", 0.6667, 1.0, 0.5557], ["C", 0.8333, 0.3333, 0.5557], ["C", 0.0, 0.6667, 0.5557], ["C", 0.0, 0.1667, 0.5557], ["Si", 0.1667, 0.5, 0.5123], ["Si", 0.3333, 0.8333, 0.5123], ["Si", 0.1667, 1.0, 0.5123], ["Si", 0.3333, 0.3333, 0.5123], ["Si", 0.5, 0.6667, 0.5123], ["Si", 0.5, 0.1667, 0.5123], ["Si", 0.6667, 0.5, 0.5123], ["Si", 0.8333, 0.8333, 0.5123], ["Si", 0.6667, 1.0, 0.5123], ["Si", 0.8333, 0.3333, 0.5123], ["Si", 0.0, 0.6667, 0.5123], ["Si", 0.0, 0.1667, 0.5123], ["C", 0.1667, 0.6667, 0.4978], ["C", 0.3333, 0.0, 0.4978], ["C", 0.1667, 0.1667, 0.4978], ["C", 0.3333, 0.5, 0.4978], ["C", 0.5, 0.8333, 0.4978], ["C", 0.5, 0.3333, 0.4978], ["C", 0.6667, 0.6667, 0.4978], ["C", 0.8333, 0.0, 0.4978], ["C", 0.6667, 0.1667, 0.4978], ["C", 0.8333, 0.5, 0.4978], ["C", 0.0, 0.8333, 0.4978], ["C", 0.0, 0.3333, 0.4978], ["Si", 0.1667, 0.6667, 0.4546], ["Si", 0.3333, 0.0, 0.4546], ["Si", 0.1667, 0.1667, 0.4546], ["Si", 0.3333, 0.5, 0.4546], ["Si", 0.5, 0.8333, 0.4546], ["Si", 0.5, 0.3333, 0.4546], ["Si", 0.6667, 0.6667, 0.4546], ["Si", 0.8333, 0.0, 0.4546], ["Si", 0.6667, 0.1667, 0.4546], ["Si", 0.8333, 0.5, 0.4546], ["Si", 0.0, 0.8333, 0.4546], ["Si", 0.0, 0.3333, 0.4546], ["C", 1.0, 0.5, 0.4403], ["C", 0.1667, 0.8333, 0.4403], ["C", 0.0, 0.0, 0.4403], ["C", 0.1667, 0.3333, 0.4403], ["C", 0.3333, 0.6667, 0.4403], ["C", 0.3333, 0.1667, 0.4403], ["C", 0.5, 0.5, 0.4403], ["C", 0.6667, 0.8333, 0.4403], ["C", 0.5, 1.0, 0.4403], ["C", 0.6667, 0.3333, 0.4403], ["C", 0.8333, 0.6667, 0.4403], ["C", 0.8333, 0.1667, 0.4403], ["Si", 1.0, 0.5, 0.397], ["Si", 0.1667, 0.8333, 0.397], ["Si", 0.0, 0.0, 0.397], ["Si", 0.1667, 0.3333, 0.397], ["Si", 0.3333, 0.6667, 0.397], ["Si", 0.3333, 0.1667, 0.397], ["Si", 0.5, 0.5, 0.397], ["Si", 0.6667, 0.8333, 0.397], ["Si", 0.5, 1.0, 0.397], ["Si", 0.6667, 0.3333, 0.397], ["Si", 0.8333, 0.6667, 0.397], ["Si", 0.8333, 0.1667, 0.397], ["C", 0.1667, 0.6667, 0.3825], ["C", 0.3333, 0.0, 0.3825], ["C", 0.1667, 0.1667, 0.3825], ["C", 0.3333, 0.5, 0.3825], ["C", 0.5, 0.8333, 0.3825], ["C", 0.5, 0.3333, 0.3825], ["C", 0.6667, 0.6667, 0.3825], ["C", 0.8333, 0.0, 0.3825], ["C", 0.6667, 0.1667, 0.3825], ["C", 0.8333, 0.5, 0.3825], ["C", 0.0, 0.8333, 0.3825], ["C", 0.0, 0.3333, 0.3825], ["H", 0.1667, 0.6667, 0.358], ["H", 0.3333, 0.0, 0.358], ["H", 0.1667, 0.1667, 0.358], ["H", 0.3333, 0.5, 0.358], ["H", 0.5, 0.8333, 0.358], ["H", 0.5, 0.3333, 0.358], ["H", 0.6667, 0.6667, 0.358], ["H", 0.8333, 0.0, 0.358], ["H", 0.6667, 0.1667, 0.358], ["H", 0.8333, 0.5, 0.358], ["H", 0.0, 0.8333, 0.358], ["H", 0.0, 0.3333, 0.358], ["Si", 0.0001, 0.5019, 0.0001], ["Si", 0.1692, 0.8339, 0.9988], ["Si", 0.9981, 0.002, 0.998], ["Si", 0.1677, 0.3378, 0.9984], ["Si", 0.3388, 0.672, 0.0003], ["Si", 0.3288, 0.1645, 0.9981], ["Si", 0.5012, 0.5047, 0.9988], ["Si", 0.6672, 0.8342, 0.9998], ["Si", 0.4995, 0.0034, 0.0001], ["Si", 0.6691, 0.3397, 0.0013], ["Si", 0.8372, 0.6728, 0.0019], ["Si", 0.8323, 0.1652, 0.0003], ["C", 0.1689, 0.6682, 0.0138], ["C", 0.3325, 0.0008, 0.014], ["C", 0.1653, 0.1687, 0.0129], ["C", 0.3352, 0.5036, 0.014], ["C", 0.503, 0.8379, 0.0142], ["C", 0.4979, 0.3345, 0.0126], ["C", 0.6672, 0.6689, 0.0145], ["C", 0.8327, 0.9997, 0.0143], ["C", 0.6672, 0.1702, 0.0142], ["C", 0.8353, 0.5037, 0.0152], ["C", 0.0053, 0.8391, 0.0137], ["C", 0.9988, 0.3339, 0.0136], ["Si", 0.1672, 0.667, 0.0575], ["Si", 0.3327, 1.0, 0.0574], ["Si", 0.1662, 0.1668, 0.0568], ["Si", 0.3336, 0.5005, 0.0573], ["Si", 0.5006, 0.8341, 0.0577], ["Si", 0.499, 0.3334, 0.057], ["Si", 0.6663, 0.6671, 0.0577], ["Si", 0.8334, 0.9998, 0.0576], ["Si", 0.6668, 0.1672, 0.0577], ["Si", 0.8338, 0.5004, 0.0582], ["Si", 0.0017, 0.8351, 0.0574], ["Si", 0.9999, 0.3333, 0.0573], ["C", 0.1667, 0.5, 0.072], ["C", 0.3333, 0.8333, 0.072], ["C", 0.1667, 1.0, 0.072], ["C", 0.3333, 0.3333, 0.072], ["C", 0.5, 0.6667, 0.072], ["C", 0.5, 0.1667, 0.072], ["C", 0.6667, 0.5, 0.072], ["C", 0.8333, 0.8333, 0.072], ["C", 0.6667, 1.0, 0.072], ["C", 0.8333, 0.3333, 0.072], ["C", 0.0, 0.6667, 0.072], ["C", 0.0, 0.1667, 0.072], ["Si", 0.1667, 0.5, 0.1153], ["Si", 0.3333, 0.8333, 0.1153], ["Si", 0.1667, 1.0, 0.1153], ["Si", 0.3333, 0.3333, 0.1153], ["Si", 0.5, 0.6667, 0.1153], ["Si", 0.5, 0.1667, 0.1153], ["Si", 0.6667, 0.5, 0.1153], ["Si", 0.8333, 0.8333, 0.1153], ["Si", 0.6667, 1.0, 0.1153], ["Si", 0.8333, 0.3333, 0.1153], ["Si", 0.0, 0.6667, 0.1153], ["Si", 0.0, 0.1667, 0.1153], ["C", 0.1667, 0.6667, 0.1298], ["C", 0.3333, 0.0, 0.1298], ["C", 0.1667, 0.1667, 0.1298], ["C", 0.3333, 0.5, 0.1298], ["C", 0.5, 0.8333, 0.1298], ["C", 0.5, 0.3333, 0.1298], ["C", 0.6667, 0.6667, 0.1298], ["C", 0.8333, 0.0, 0.1298], ["C", 0.6667, 0.1667, 0.1298], ["C", 0.8333, 0.5, 0.1298], ["C", 0.0, 0.8333, 0.1298], ["C", 0.0, 0.3333, 0.1298], ["Si", 0.1667, 0.6667, 0.173], ["Si", 0.3333, 0.0, 0.173], ["Si", 0.1667, 0.1667, 0.173], ["Si", 0.3333, 0.5, 0.173], ["Si", 0.5, 0.8333, 0.173], ["Si", 0.5, 0.3333, 0.173], ["Si", 0.6667, 0.6667, 0.173], ["Si", 0.8333, 0.0, 0.173], ["Si", 0.6667, 0.1667, 0.173], ["Si", 0.8333, 0.5, 0.173], ["Si", 0.0, 0.8333, 0.173], ["Si", 0.0, 0.3333, 0.173], ["C", 1.0, 0.5, 0.1873], ["C", 0.1667, 0.8333, 0.1873], ["C", 0.0, 0.0, 0.1873], ["C", 0.1667, 0.3333, 0.1873], ["C", 0.3333, 0.6667, 0.1873], ["C", 0.3333, 0.1667, 0.1873], ["C", 0.5, 0.5, 0.1873], ["C", 0.6667, 0.8333, 0.1873], ["C", 0.5, 1.0, 0.1873], ["C", 0.6667, 0.3333, 0.1873], ["C", 0.8333, 0.6667, 0.1873], ["C", 0.8333, 0.1667, 0.1873], ["Si", 1.0, 0.5, 0.2307], ["Si", 0.1667, 0.8333, 0.2307], ["Si", 0.0, 0.0, 0.2307], ["Si", 0.1667, 0.3333, 0.2307], ["Si", 0.3333, 0.6667, 0.2307], ["Si", 0.3333, 0.1667, 0.2307], ["Si", 0.5, 0.5, 0.2307], ["Si", 0.6667, 0.8333, 0.2307], ["Si", 0.5, 1.0, 0.2307], ["Si", 0.6667, 0.3333, 0.2307], ["Si", 0.8333, 0.6667, 0.2307], ["Si", 0.8333, 0.1667, 0.2307], ["C", 0.1667, 0.6667, 0.2451], ["C", 0.3333, 0.0, 0.2451], ["C", 0.1667, 0.1667, 0.2451], ["C", 0.3333, 0.5, 0.2451], ["C", 0.5, 0.8333, 0.2451], ["C", 0.5, 0.3333, 0.2451], ["C", 0.6667, 0.6667, 0.2451], ["C", 0.8333, 0.0, 0.2451], ["C", 0.6667, 0.1667, 0.2451], ["C", 0.8333, 0.5, 0.2451], ["C", 0.0, 0.8333, 0.2451], ["C", 0.0, 0.3333, 0.2451], ["H", 0.1667, 0.6667, 0.2696], ["H", 0.3333, 0.0, 0.2696], ["H", 0.1667, 0.1667, 0.2696], ["H", 0.3333, 0.5, 0.2696], ["H", 0.5, 0.8333, 0.2696], ["H", 0.5, 0.3333, 0.2696], ["H", 0.6667, 0.6667, 0.2696], ["H", 0.8333, 0.0, 0.2696], ["H", 0.6667, 0.1667, 0.2696], ["H", 0.8333, 0.5, 0.2696], ["H", 0.0, 0.8333, 0.2696], ["H", 0.0, 0.3333, 0.2696], ["Hf", 0.8403, 0.5151, 0.8178], ["Hf", 0.8743, 0.3607, 0.6979], ["O", 0.6509, 0.3156, 0.6645], ["O", 0.9909, 0.0254, 0.6652], ["Hf", 0.6597, 0.1742, 0.9367], ["O", 0.5134, 0.5204, 0.663], ["O", 0.7316, 0.859, 0.8371], ["O", 0.5112, 0.6222, 0.8569], ["Hf", 0.1713, 0.6396, 0.9335], ["Hf", 0.3849, 0.535, 0.6929], ["Hf", 0.5091, 0.1043, 0.8207], ["O", 0.4882, 0.3277, 0.8779], ["Hf", 0.4643, 0.8412, 0.7534], ["Be", 0.8082, 0.9009, 0.7748], ["Hf", 0.4097, 0.437, 0.7594], ["O", 0.9746, 0.9937, 0.9608], ["O", 0.9239, 0.843, 0.7736], ["O", 0.396, 0.2144, 0.821], ["Hf", 0.2871, 0.0026, 0.9274], ["O", 0.4651, 0.286, 0.7585], ["O", 0.9861, 0.1749, 0.7153], ["O", 0.6619, 0.8287, 0.961], ["O", 0.0365, 0.6715, 0.7952], ["O", 0.2867, 0.948, 0.8326], ["Be", 0.0376, 0.9963, 0.7928], ["O", 0.173, 0.9977, 0.8903], ["O", 0.6856, 0.5387, 0.8375], ["O", 0.6341, 0.8328, 0.7759], ["O", 0.9246, 0.178, 0.8514], ["O", 0.5008, 0.0149, 0.9625], ["O", 0.6845, 0.3522, 0.9627], ["O", 0.0852, 0.0354, 0.8285], ["Hf", 0.4989, 0.6569, 0.9302], ["O", 0.9956, 0.5089, 0.6649], ["O", 0.8857, 0.9471, 0.8881], ["O", 0.3446, 0.731, 0.7909], ["O", 0.4967, 0.0241, 0.6658], ["O", 0.5085, 0.5227, 0.9612], ["O", 0.6245, 0.8269, 0.9028], ["Hf", 0.5238, 0.7397, 0.818], ["O", 0.8391, 0.8586, 0.7193], ["Hf", 0.7205, 0.0265, 0.863], ["Be", 0.9891, 0.8801, 0.7358], ["Be", 0.499, 0.1969, 0.679], ["O", 0.8111, 0.256, 0.7413], ["O", 0.9763, 0.7226, 0.7297], ["O", 0.2005, 0.0324, 0.7814], ["Hf", 0.0788, 0.1181, 0.8705], ["O", 0.2037, 0.3412, 0.7688], ["O", 0.7848, 0.5347, 0.7724], ["O", 0.5085, 0.1536, 0.7136], ["Hf", 0.8239, 0.9814, 0.9308], ["O", 0.0004, 0.3839, 0.798], ["O", 0.827, 0.1774, 0.667], ["Hf", 0.7434, 0.7192, 0.8669], ["O", 0.2509, 0.8065, 0.9035], ["O", 0.221, 0.3376, 0.8489], ["O", 0.4685, 0.536, 0.7995], ["Hf", 0.6749, 0.3244, 0.7567], ["O", 0.6902, 0.6179, 0.9095], ["Be", 0.5319, 0.0309, 0.6999], ["Hf", 0.1502, 0.8056, 0.8624], ["O", 0.9381, 0.7237, 0.8554], ["O", 0.1439, 0.0213, 0.7229], ["O", 0.484, 0.1176, 0.9103], ["O", 0.058, 0.4915, 0.7194], ["O", 0.341, 0.1768, 0.6662], ["O", 0.8213, 0.6656, 0.666], ["Hf", 0.7924, 0.5361, 0.9328], ["O", 0.3578, 0.6638, 0.7245], ["O", 0.5592, 0.5759, 0.7245], ["O", 0.1814, 0.8264, 0.9602], ["O", 0.4859, 0.0391, 0.7731], ["O", 0.6757, 0.8475, 0.6645], ["O", 0.6135, 0.9648, 0.717], ["Hf", 0.1803, 0.6919, 0.7014], ["O", 0.8139, 0.1455, 0.9624], ["O", 0.3121, 0.6561, 0.6664], ["O", 0.9023, 0.4271, 0.8536], ["Be", 0.2393, 0.0643, 0.8172], ["O", 0.1935, 0.353, 0.665], ["Hf", 0.4432, 0.4063, 0.8433], ["O", 0.1654, 0.813, 0.667], ["Be", 0.1792, 0.3591, 0.9278], ["O", 0.1706, 0.3528, 0.9622], ["O", 0.9746, 0.5758, 0.9073], ["O", 0.0012, 0.5139, 0.9624], ["Be", 0.8745, 0.441, 0.8866], ["O", 0.7569, 0.4443, 0.7156], ["Hf", 0.7971, 0.9933, 0.6958], ["Hf", 0.769, 0.639, 0.709], ["O", 0.3065, 0.3502, 0.7157], ["O", 0.3133, 0.1424, 0.9609], ["Be", 0.1876, 0.6879, 0.8054], ["O", 0.9261, 0.0666, 0.7795], ["O", 0.5447, 0.933, 0.8323], ["O", 0.0906, 0.23, 0.9076], ["O", 0.8439, 0.6773, 0.9649], ["Be", 0.5703, 0.245, 0.8843], ["Hf", 0.068, 0.3968, 0.8391], ["Hf", 0.9967, 0.2595, 0.7617], ["O", 0.3533, 0.6882, 0.962], ["Be", 0.9431, 0.6936, 0.7681], ["O", 0.7304, 0.3508, 0.9047], ["Hf", 0.3285, 0.0615, 0.7468], ["Hf", 0.1571, 0.1733, 0.6935], ["O", 0.6906, 0.2982, 0.8025], ["O", 0.6248, 0.1635, 0.8594], ["O", 0.7559, 0.1046, 0.9073], ["O", 0.3014, 0.8672, 0.7298], ["O", 0.1737, 0.6352, 0.8409], ["O", 0.2751, 0.5344, 0.9155]]}, "structure_after_r2scan": {"lattice_angstrom": [[9.228, 5.328, 0.0], [-9.228, 5.328, 0.0], [0.0, 0.0, 43.664]], "sites_fractional": [["Si", 0.9944, 0.502, 0.628], ["Si", 0.1612, 0.833, 0.6281], ["Si", 0.9938, 0.0013, 0.6274], ["Si", 0.1637, 0.3358, 0.6273], ["Si", 0.3251, 0.6684, 0.6281], ["Si", 0.3305, 0.1676, 0.6278], ["Si", 0.496, 0.5045, 0.6273], ["Si", 0.6641, 0.834, 0.6272], ["Si", 0.4965, 0.0022, 0.629], ["Si", 0.6585, 0.3319, 0.628], ["Si", 0.8268, 0.6652, 0.628], ["Si", 0.8286, 0.168, 0.6282], ["C", 0.1611, 0.6674, 0.6131], ["C", 0.3298, 0.0003, 0.6139], ["C", 0.1634, 0.1675, 0.6139], ["C", 0.3282, 0.5029, 0.6132], ["C", 0.4952, 0.834, 0.6148], ["C", 0.4945, 0.3357, 0.6133], ["C", 0.6635, 0.668, 0.6129], ["C", 0.8295, 0.0024, 0.6131], ["C", 0.663, 0.1664, 0.6135], ["C", 0.8275, 0.499, 0.6137], ["C", 0.9951, 0.8343, 0.6142], ["C", 0.9961, 0.3345, 0.6141], ["Si", 0.1657, 0.6666, 0.57], ["Si", 0.3329, 1.0, 0.5704], ["Si", 0.1664, 0.1668, 0.5702], ["Si", 0.3324, 0.5006, 0.57], ["Si", 0.4989, 0.8334, 0.5706], ["Si", 0.499, 0.3338, 0.5701], ["Si", 0.6663, 0.6667, 0.5699], ["Si", 0.8327, 0.0006, 0.5699], ["Si", 0.6661, 0.1663, 0.5703], ["Si", 0.8321, 0.4995, 0.5703], ["Si", 0.9991, 0.8334, 0.5704], ["Si", 0.9991, 0.3334, 0.5703], ["C", 0.1667, 0.5, 0.5557], ["C", 0.3333, 0.8333, 0.5557], ["C", 0.1667, 1.0, 0.5557], ["C", 0.3333, 0.3333, 0.5557], ["C", 0.5, 0.6667, 0.5557], ["C", 0.5, 0.1667, 0.5557], ["C", 0.6667, 0.5, 0.5557], ["C", 0.8333, 0.8333, 0.5557], ["C", 0.6667, 1.0, 0.5557], ["C", 0.8333, 0.3333, 0.5557], ["C", 0.0, 0.6667, 0.5557], ["C", 0.0, 0.1667, 0.5557], ["Si", 0.1667, 0.5, 0.5123], ["Si", 0.3333, 0.8333, 0.5123], ["Si", 0.1667, 1.0, 0.5123], ["Si", 0.3333, 0.3333, 0.5123], ["Si", 0.5, 0.6667, 0.5123], ["Si", 0.5, 0.1667, 0.5123], ["Si", 0.6667, 0.5, 0.5123], ["Si", 0.8333, 0.8333, 0.5123], ["Si", 0.6667, 1.0, 0.5123], ["Si", 0.8333, 0.3333, 0.5123], ["Si", 0.0, 0.6667, 0.5123], ["Si", 0.0, 0.1667, 0.5123], ["C", 0.1667, 0.6667, 0.4978], ["C", 0.3333, 0.0, 0.4978], ["C", 0.1667, 0.1667, 0.4978], ["C", 0.3333, 0.5, 0.4978], ["C", 0.5, 0.8333, 0.4978], ["C", 0.5, 0.3333, 0.4978], ["C", 0.6667, 0.6667, 0.4978], ["C", 0.8333, 0.0, 0.4978], ["C", 0.6667, 0.1667, 0.4978], ["C", 0.8333, 0.5, 0.4978], ["C", 0.0, 0.8333, 0.4978], ["C", 0.0, 0.3333, 0.4978], ["Si", 0.1667, 0.6667, 0.4546], ["Si", 0.3333, 0.0, 0.4546], ["Si", 0.1667, 0.1667, 0.4546], ["Si", 0.3333, 0.5, 0.4546], ["Si", 0.5, 0.8333, 0.4546], ["Si", 0.5, 0.3333, 0.4546], ["Si", 0.6667, 0.6667, 0.4546], ["Si", 0.8333, 0.0, 0.4546], ["Si", 0.6667, 0.1667, 0.4546], ["Si", 0.8333, 0.5, 0.4546], ["Si", 0.0, 0.8333, 0.4546], ["Si", 0.0, 0.3333, 0.4546], ["C", 1.0, 0.5, 0.4403], ["C", 0.1667, 0.8333, 0.4403], ["C", 0.0, 0.0, 0.4403], ["C", 0.1667, 0.3333, 0.4403], ["C", 0.3333, 0.6667, 0.4403], ["C", 0.3333, 0.1667, 0.4403], ["C", 0.5, 0.5, 0.4403], ["C", 0.6667, 0.8333, 0.4403], ["C", 0.5, 1.0, 0.4403], ["C", 0.6667, 0.3333, 0.4403], ["C", 0.8333, 0.6667, 0.4403], ["C", 0.8333, 0.1667, 0.4403], ["Si", 1.0, 0.5, 0.397], ["Si", 0.1667, 0.8333, 0.397], ["Si", 0.0, 0.0, 0.397], ["Si", 0.1667, 0.3333, 0.397], ["Si", 0.3333, 0.6667, 0.397], ["Si", 0.3333, 0.1667, 0.397], ["Si", 0.5, 0.5, 0.397], ["Si", 0.6667, 0.8333, 0.397], ["Si", 0.5, 1.0, 0.397], ["Si", 0.6667, 0.3333, 0.397], ["Si", 0.8333, 0.6667, 0.397], ["Si", 0.8333, 0.1667, 0.397], ["C", 0.1667, 0.6667, 0.3825], ["C", 0.3333, 0.0, 0.3825], ["C", 0.1667, 0.1667, 0.3825], ["C", 0.3333, 0.5, 0.3825], ["C", 0.5, 0.8333, 0.3825], ["C", 0.5, 0.3333, 0.3825], ["C", 0.6667, 0.6667, 0.3825], ["C", 0.8333, 0.0, 0.3825], ["C", 0.6667, 0.1667, 0.3825], ["C", 0.8333, 0.5, 0.3825], ["C", 0.0, 0.8333, 0.3825], ["C", 0.0, 0.3333, 0.3825], ["H", 0.1667, 0.6667, 0.358], ["H", 0.3333, 0.0, 0.358], ["H", 0.1667, 0.1667, 0.358], ["H", 0.3333, 0.5, 0.358], ["H", 0.5, 0.8333, 0.358], ["H", 0.5, 0.3333, 0.358], ["H", 0.6667, 0.6667, 0.358], ["H", 0.8333, 0.0, 0.358], ["H", 0.6667, 0.1667, 0.358], ["H", 0.8333, 0.5, 0.358], ["H", 0.0, 0.8333, 0.358], ["H", 0.0, 0.3333, 0.358], ["Si", 0.0018, 0.4974, 0.0012], ["Si", 0.1708, 0.8309, 0.9992], ["Si", 0.003, 0.999, 0.0001], ["Si", 0.1698, 0.3337, 0.9985], ["Si", 0.3386, 0.6663, 0.9982], ["Si", 0.3312, 0.1615, 0.9982], ["Si", 0.5064, 0.5024, 0.9977], ["Si", 0.6721, 0.8346, 0.9994], ["Si", 0.5007, 0.9995, 0.0003], ["Si", 0.6696, 0.3349, 0.0018], ["Si", 0.8396, 0.6682, 0.0016], ["Si", 0.8367, 0.1657, 0.001], ["C", 0.1715, 0.6656, 0.0138], ["C", 0.3345, 0.9983, 0.0142], ["C", 0.169, 0.1668, 0.0136], ["C", 0.3386, 0.5009, 0.0128], ["C", 0.5036, 0.8331, 0.0132], ["C", 0.4997, 0.3323, 0.0127], ["C", 0.6705, 0.668, 0.014], ["C", 0.8358, 0.999, 0.0145], ["C", 0.6689, 0.1666, 0.0145], ["C", 0.8361, 0.4999, 0.0155], ["C", 0.0061, 0.8342, 0.0143], ["C", 0.0026, 0.3316, 0.0146], ["Si", 0.1681, 0.6667, 0.0573], ["Si", 0.333, 0.9996, 0.0574], ["Si", 0.1672, 0.1668, 0.057], ["Si", 0.3344, 0.5002, 0.0567], ["Si", 0.5003, 0.8328, 0.0572], ["Si", 0.499, 0.3331, 0.0569], ["Si", 0.6668, 0.6669, 0.0574], ["Si", 0.8335, 0.9995, 0.0577], ["Si", 0.6669, 0.1666, 0.0578], ["Si", 0.8337, 0.4998, 0.0582], ["Si", 0.0017, 0.8338, 0.0576], ["Si", 0.0005, 0.3327, 0.0576], ["C", 0.1667, 0.5, 0.072], ["C", 0.3333, 0.8333, 0.072], ["C", 0.1667, 1.0, 0.072], ["C", 0.3333, 0.3333, 0.072], ["C", 0.5, 0.6667, 0.072], ["C", 0.5, 0.1667, 0.072], ["C", 0.6667, 0.5, 0.072], ["C", 0.8333, 0.8333, 0.072], ["C", 0.6667, 1.0, 0.072], ["C", 0.8333, 0.3333, 0.072], ["C", 0.0, 0.6667, 0.072], ["C", 0.0, 0.1667, 0.072], ["Si", 0.1667, 0.5, 0.1153], ["Si", 0.3333, 0.8333, 0.1153], ["Si", 0.1667, 1.0, 0.1153], ["Si", 0.3333, 0.3333, 0.1153], ["Si", 0.5, 0.6667, 0.1153], ["Si", 0.5, 0.1667, 0.1153], ["Si", 0.6667, 0.5, 0.1153], ["Si", 0.8333, 0.8333, 0.1153], ["Si", 0.6667, 1.0, 0.1153], ["Si", 0.8333, 0.3333, 0.1153], ["Si", 0.0, 0.6667, 0.1153], ["Si", 0.0, 0.1667, 0.1153], ["C", 0.1667, 0.6667, 0.1298], ["C", 0.3333, 0.0, 0.1298], ["C", 0.1667, 0.1667, 0.1298], ["C", 0.3333, 0.5, 0.1298], ["C", 0.5, 0.8333, 0.1298], ["C", 0.5, 0.3333, 0.1298], ["C", 0.6667, 0.6667, 0.1298], ["C", 0.8333, 0.0, 0.1298], ["C", 0.6667, 0.1667, 0.1298], ["C", 0.8333, 0.5, 0.1298], ["C", 0.0, 0.8333, 0.1298], ["C", 0.0, 0.3333, 0.1298], ["Si", 0.1667, 0.6667, 0.173], ["Si", 0.3333, 0.0, 0.173], ["Si", 0.1667, 0.1667, 0.173], ["Si", 0.3333, 0.5, 0.173], ["Si", 0.5, 0.8333, 0.173], ["Si", 0.5, 0.3333, 0.173], ["Si", 0.6667, 0.6667, 0.173], ["Si", 0.8333, 0.0, 0.173], ["Si", 0.6667, 0.1667, 0.173], ["Si", 0.8333, 0.5, 0.173], ["Si", 0.0, 0.8333, 0.173], ["Si", 0.0, 0.3333, 0.173], ["C", 1.0, 0.5, 0.1873], ["C", 0.1667, 0.8333, 0.1873], ["C", 0.0, 0.0, 0.1873], ["C", 0.1667, 0.3333, 0.1873], ["C", 0.3333, 0.6667, 0.1873], ["C", 0.3333, 0.1667, 0.1873], ["C", 0.5, 0.5, 0.1873], ["C", 0.6667, 0.8333, 0.1873], ["C", 0.5, 1.0, 0.1873], ["C", 0.6667, 0.3333, 0.1873], ["C", 0.8333, 0.6667, 0.1873], ["C", 0.8333, 0.1667, 0.1873], ["Si", 1.0, 0.5, 0.2307], ["Si", 0.1667, 0.8333, 0.2307], ["Si", 0.0, 0.0, 0.2307], ["Si", 0.1667, 0.3333, 0.2307], ["Si", 0.3333, 0.6667, 0.2307], ["Si", 0.3333, 0.1667, 0.2307], ["Si", 0.5, 0.5, 0.2307], ["Si", 0.6667, 0.8333, 0.2307], ["Si", 0.5, 1.0, 0.2307], ["Si", 0.6667, 0.3333, 0.2307], ["Si", 0.8333, 0.6667, 0.2307], ["Si", 0.8333, 0.1667, 0.2307], ["C", 0.1667, 0.6667, 0.2451], ["C", 0.3333, 0.0, 0.2451], ["C", 0.1667, 0.1667, 0.2451], ["C", 0.3333, 0.5, 0.2451], ["C", 0.5, 0.8333, 0.2451], ["C", 0.5, 0.3333, 0.2451], ["C", 0.6667, 0.6667, 0.2451], ["C", 0.8333, 0.0, 0.2451], ["C", 0.6667, 0.1667, 0.2451], ["C", 0.8333, 0.5, 0.2451], ["C", 0.0, 0.8333, 0.2451], ["C", 0.0, 0.3333, 0.2451], ["H", 0.1667, 0.6667, 0.2696], ["H", 0.3333, 0.0, 0.2696], ["H", 0.1667, 0.1667, 0.2696], ["H", 0.3333, 0.5, 0.2696], ["H", 0.5, 0.8333, 0.2696], ["H", 0.5, 0.3333, 0.2696], ["H", 0.6667, 0.6667, 0.2696], ["H", 0.8333, 0.0, 0.2696], ["H", 0.6667, 0.1667, 0.2696], ["H", 0.8333, 0.5, 0.2696], ["H", 0.0, 0.8333, 0.2696], ["H", 0.0, 0.3333, 0.2696], ["Hf", 0.8419, 0.4798, 0.8162], ["Hf", 0.9223, 0.3447, 0.7001], ["O", 0.6335, 0.3113, 0.6643], ["O", 0.9908, 0.0169, 0.6653], ["Hf", 0.6584, 0.165, 0.937], ["O", 0.4894, 0.5224, 0.6643], ["O", 0.7366, 0.8425, 0.8365], ["O", 0.5162, 0.6025, 0.855], ["Hf", 0.1454, 0.6219, 0.9329], ["Hf", 0.3411, 0.5158, 0.6921], ["Hf", 0.5157, 0.0881, 0.8201], ["O", 0.4908, 0.318, 0.8778], ["Hf", 0.4724, 0.8193, 0.7534], ["Be", 0.8137, 0.8776, 0.7749], ["Hf", 0.4186, 0.4367, 0.7566], ["O", 0.9905, 0.991, 0.963], ["O", 0.932, 0.8222, 0.7725], ["O", 0.401, 0.1983, 0.8206], ["Hf", 0.2858, 0.9929, 0.9281], ["O", 0.4673, 0.2727, 0.7588], ["O", 0.9864, 0.1722, 0.7155], ["O", 0.6756, 0.8384, 0.9603], ["O", 0.0433, 0.6495, 0.7952], ["O", 0.2956, 0.9374, 0.8325], ["Be", 0.0428, 0.9751, 0.7927], ["O", 0.1743, 0.9947, 0.8907], ["O", 0.6978, 0.5191, 0.8364], ["O", 0.6429, 0.8164, 0.776], ["O", 0.9265, 0.165, 0.8547], ["O", 0.5017, 0.0072, 0.9628], ["O", 0.6774, 0.3399, 0.9635], ["O", 0.0892, 0.0148, 0.8286], ["Hf", 0.5329, 0.6918, 0.9312], ["O", 0.9953, 0.5059, 0.6657], ["O", 0.8744, 0.9338, 0.8891], ["O", 0.3479, 0.7129, 0.7913], ["O", 0.4923, 0.0175, 0.6665], ["O", 0.5303, 0.523, 0.9599], ["O", 0.5828, 0.8256, 0.8972], ["Hf", 0.5266, 0.7223, 0.8178], ["O", 0.8511, 0.8456, 0.7183], ["Hf", 0.709, 0.0008, 0.866], ["Be", 0.9994, 0.8707, 0.7354], ["Be", 0.5007, 0.1812, 0.6791], ["O", 0.8404, 0.2648, 0.7446], ["O", 0.003, 0.7164, 0.728], ["O", 0.2036, 0.0136, 0.7816], ["Hf", 0.0743, 0.0979, 0.8684], ["O", 0.2058, 0.3268, 0.7669], ["O", 0.8006, 0.5237, 0.7704], ["O", 0.5175, 0.1461, 0.7145], ["Hf", 0.8887, 0.0348, 0.9308], ["O", 0.009, 0.3653, 0.8044], ["O", 0.8331, 0.1699, 0.667], ["Hf", 0.7511, 0.7031, 0.8643], ["O", 0.241, 0.7961, 0.9038], ["O", 0.2205, 0.3148, 0.8524], ["O", 0.469, 0.5168, 0.7987], ["Hf", 0.6844, 0.3229, 0.752], ["O", 0.6776, 0.6326, 0.9087], ["Be", 0.5139, 0.0022, 0.7017], ["Hf", 0.1569, 0.7988, 0.8624], ["O", 0.9486, 0.725, 0.8567], ["O", 0.152, 0.0106, 0.7233], ["O", 0.4816, 0.1026, 0.9102], ["O", 0.1151, 0.4989, 0.7147], ["O", 0.3324, 0.1641, 0.6662], ["O", 0.8189, 0.658, 0.6651], ["Hf", 0.7451, 0.5199, 0.9338], ["O", 0.3992, 0.6255, 0.732], ["O", 0.5937, 0.5385, 0.7272], ["O", 0.1804, 0.8223, 0.9611], ["O", 0.4781, 0.0106, 0.7732], ["O", 0.6775, 0.8451, 0.6642], ["O", 0.618, 0.9536, 0.7175], ["Hf", 0.1566, 0.701, 0.6993], ["O", 0.8258, 0.1536, 0.9631], ["O", 0.3075, 0.6627, 0.6666], ["O", 0.9038, 0.4222, 0.8572], ["Be", 0.2477, 0.0486, 0.817], ["O", 0.1713, 0.3391, 0.6655], ["Hf", 0.4433, 0.388, 0.8425], ["O", 0.1558, 0.8207, 0.6654], ["Be", 0.15, 0.3429, 0.9282], ["O", 0.1702, 0.3396, 0.9621], ["O", 0.9419, 0.5736, 0.9114], ["O", 0.0026, 0.4973, 0.9642], ["Be", 0.863, 0.442, 0.8894], ["O", 0.7988, 0.4359, 0.7131], ["Hf", 0.7994, 0.9788, 0.696], ["Hf", 0.7827, 0.62, 0.7085], ["O", 0.3104, 0.3366, 0.7139], ["O", 0.3179, 0.1377, 0.961], ["Be", 0.1929, 0.6674, 0.8067], ["O", 0.9328, 0.0423, 0.781], ["O", 0.55, 0.9181, 0.8316], ["O", 0.0681, 0.1918, 0.9119], ["O", 0.8447, 0.6635, 0.9646], ["Be", 0.5676, 0.2297, 0.8845], ["Hf", 0.0718, 0.3879, 0.8468], ["Hf", 0.0009, 0.2411, 0.7675], ["O", 0.3486, 0.671, 0.9591], ["Be", 0.9547, 0.6785, 0.7695], ["O", 0.7172, 0.3402, 0.9056], ["Hf", 0.3419, 0.056, 0.7483], ["Hf", 0.1609, 0.1585, 0.6936], ["O", 0.6951, 0.2789, 0.7989], ["O", 0.6231, 0.1489, 0.8596], ["O", 0.7584, 0.0996, 0.9084], ["O", 0.3285, 0.8575, 0.7238], ["O", 0.1806, 0.626, 0.8426], ["O", 0.1839, 0.4839, 0.9105]]}, "definitions": "The barrier for holes is the channel's valence edge less the insulator's, and that for electrons is the insulator's conduction edge less the channel's. By our own rule, the glass's valence edge passes over one filled level for every 20 anions, which in oxides usually puts it 0.2 to 0.7 eV under the highest, and with nitrogen can put it further. Its conduction edge passes over up to as many empty levels that are spread over fewer than ten atoms.", "run_times": ["r²SCAN and HSE06 on the channel's crystal (8 atoms): 8 s on 16 vCPUs (Intel Xeon).", "melt, quench and vibrations of the glass with PET-MAD, 6 runs (108 atoms): 2,581 to 4,138 s each on 4 vCPUs (AMD EPYC).", "r²SCAN relaxation of the glass in the DFT code, 6 runs (108 atoms): 266 to 972 s each on 16 vCPUs (Intel Xeon).", "levels of the glass in the DFT code, once with HSE06 and twice with dielectric-dependent PBE0, 6 runs (108 atoms): 531 to 911 s each on 16 vCPUs (Intel Xeon).", "melt and quench of the insulator on the channel with PET-MAD, 10 runs (280 atoms): 1,259 to 2,090 s each on 16 vCPUs (AMD EPYC).", "r²SCAN relaxation of the stack in the DFT code, 10 runs (376 atoms): 280 to 562 s each on 16 vCPUs (Intel Xeon)."]}